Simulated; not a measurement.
{"material": "TaC", "structure_type": "rock salt", "space_group": "Fm-3m (225)", "method": "Plane-wave PAW DFT, on a perfect, fully ordered crystal. r²SCAN, PBEsol and RPBE each relaxed it at 0 K within its space group, and searched its primitive cell for a lower electronic or magnetic state. Each keeps its own lattice. The main method is r²SCAN, whose lattice and moments any further method takes, with no such search. Spin–orbit coupling is left out unless it's named. Each film or square line is a flawless single crystal at 295 K, with the bulk's bands, and with walls that are assumed to scatter every electron diffusely. Grain boundaries, liners, surface states and confinement are left out, so the narrowest widths only show that model's limit. It's solved in the relaxation-time approximation, in which each state takes the transport time of the nearest patch of the Fermi surface in the bulk's full Boltzmann solution for scattering by phonons. A mean is over 192 evenly spread orientations, as for long grains in series.", "lab_check": "This model passed its lab check on elemental metals' films. With diffuse faces the main method differed from 16 measured rises in resistivity of thin single-crystal films, of 6 elemental metals and nearly all from one laboratory, by 39% on average (12 too low), where our limit for passing is 50%, and gave about half of the one magnet's. It differed from 12 less certain values by a factor of 1.5 on average. An earlier study of this model missed a stricter limit on more films. Lines are unchecked. No compound has a firm check.", "conventional_cell_by_method": {"r²SCAN": {"a_A": 4.4619}, "PBEsol": {"a_A": 4.4391}, "RPBE": {"a_A": 4.4954}}, "primitive_cell_in_r²SCAN": {"vectors_A": [[0.0, 2.2309, 2.2309], [2.2309, 0.0, 2.2309], [2.2309, 2.2309, 0.0]], "fractional_sites": [["Ta", 0.0, 0.0, 0.0], ["C", 0.5, 0.5, 0.5]]}, "doubts": ["Some of these results are doubtful; see the notes after them."], "largest_difference_from_a_fuller_solution_on_the_Cartesian_axes_at_5_to_20_nm_percent": {"r²SCAN": 0.5, "PBEsol": 0.6, "RPBE": 0.6, "r²SCAN with spin–orbit coupling": 0.5}, "widths_nm": [2, 3, 4, 5, 7, 10, 15, 20, 30, 50], "mean_resistivity_uohm_cm": {"r²SCAN": {"bulk": 21.0, "film": [38.8, 32.8, 29.7, 27.8, 25.7, 24.2, 23.0, 22.5, 22.0, 21.5], "line": [57.1, 44.6, 38.3, 34.6, 30.4, 27.4, 25.1, 24.0, 22.9, 22.1]}, "PBEsol": {"bulk": 15.3, "film": [32.9, 27.1, 24.1, 22.3, 20.2, 18.6, 17.4, 16.8, 16.3, 15.9], "line": [51.5, 39.1, 32.8, 29.1, 24.9, 21.8, 19.5, 18.4, 17.3, 16.5]}, "RPBE": {"bulk": 18.4, "film": [36.4, 30.4, 27.3, 25.4, 23.2, 21.6, 20.4, 19.9, 19.4, 18.9], "line": [55.2, 42.5, 36.1, 32.3, 28.0, 24.9, 22.5, 21.4, 20.3, 19.5]}, "r²SCAN with spin–orbit coupling": {"bulk": 22.2, "film": [40.0, 34.0, 30.9, 29.0, 26.9, 25.4, 24.2, 23.7, 23.1, 22.7], "line": [58.4, 45.8, 39.5, 35.8, 31.6, 28.6, 26.3, 25.2, 24.1, 23.3]}}, "least_and_most_of_the_orientations_tried_in_r²SCAN_uohm_cm": {"film": {"5 nm": [25.3, 30.2], "10 nm": [23.1, 25.2], "20 nm": [22.0, 22.9]}, "line": {"5 nm": [29.5, 36.9], "10 nm": [25.4, 28.3], "20 nm": [23.2, 24.4]}}, "by_top_face_in_r²SCAN_uohm_cm": {"(001), with the current along [110]": {"film": {"5 nm": 25.3, "10 nm": 23.1, "20 nm": 22.0}, "line": {"5 nm": 34.6, "10 nm": 27.3, "20 nm": 23.9}}, "(001), with the current at right angles to [110]": {"film": {"5 nm": 25.3, "10 nm": 23.1, "20 nm": 22.0}, "line": {"5 nm": 34.6, "10 nm": 27.3, "20 nm": 23.9}}, "(110), with the current along [1-10]": {"film": {"5 nm": 30.2, "10 nm": 25.2, "20 nm": 22.9}, "line": {"5 nm": 34.6, "10 nm": 27.3, "20 nm": 23.9}}, "(110), with the current at right angles to [1-10]": {"film": {"5 nm": 25.7, "10 nm": 23.3, "20 nm": 22.1}, "line": {"5 nm": 29.5, "10 nm": 25.4, "20 nm": 23.2}}, "(111), with the current along [10-1]": {"film": {"5 nm": 28.8, "10 nm": 24.6, "20 nm": 22.7}, "line": {"5 nm": 35.1, "10 nm": 27.6, "20 nm": 24.1}}, "(111), with the current at right angles to [10-1]": {"film": {"5 nm": 28.8, "10 nm": 24.6, "20 nm": 22.7}, "line": {"5 nm": 35.2, "10 nm": 27.5, "20 nm": 24.1}}}, "mean_resistivity_of_a_10_nm_line": {"range_across_methods_as_percent_of_their_mean": 26.0, "over_copper's_in_the_same_functional": {"r²SCAN": 3.37, "PBEsol": 2.72, "RPBE": 2.87, "r²SCAN with spin–orbit coupling": 3.52}}, "mean_resistivity_of_a_5_nm_line": {"range_across_methods_as_percent_of_their_mean": 20.0, "over_copper's_in_the_same_functional": {"r²SCAN": 2.38, "PBEsol": 2.03, "RPBE": 2.09, "r²SCAN with spin–orbit coupling": 2.47}}, "notes_on_the_results": {"doubts": ["In r²SCAN, PBEsol, RPBE and r²SCAN with spin–orbit coupling the program warned that its phonons hadn't converged with their meshes."]}, "run_times": ["r²SCAN relaxation of the crystal, with a search for lower electronic states, in the DFT code (2 atoms): 19 s on 16 vCPUs (AMD EPYC).", "PBEsol relaxation of the crystal, with a search for lower electronic states, in the DFT code (2 atoms): 12 s on 32 vCPUs (AMD EPYC).", "RPBE relaxation of the crystal, with a search for lower electronic states, in the DFT code (2 atoms): 11 s on 32 vCPUs (AMD EPYC).", "r²SCAN phonons and phonon-limited resistivity, in the DFT code (2 atoms): 148 s on 32 vCPUs (AMD EPYC).", "PBEsol phonons and phonon-limited resistivity, in the DFT code (2 atoms): 104 s on 32 vCPUs (AMD EPYC).", "RPBE phonons and phonon-limited resistivity, in the DFT code (2 atoms): 112 s on 32 vCPUs (AMD EPYC).", "r²SCAN with spin–orbit coupling phonons and phonon-limited resistivity, in the DFT code (2 atoms): 462 s on 32 vCPUs (AMD EPYC)."]}